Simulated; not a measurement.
{"formula": "Na2I3Br6", "space_group": "C2/c", "property": "orbital make-up of the electronic states", "method": {"name": "r²SCAN+rVV10, with Löwdin's projections of the states", "program": "our DFT code", "known_error": "In our tests on 61 crystals, our DFT code and VASP agreed within 0.05 eV on a centre and 1 point on a share nine times in ten, but another choice of orbitals often changes a share by 10 to 60% of itself, and typically moves a centre by 0.1 eV, or by 0.3 for an early metal's d and 0.7 for a metal's p."}, "notes": ["Our DFT code projects the states on free atoms' orbitals, made orthogonal by Löwdin's method, and our own script averages over energy, so counts and shares are approximate.", "A shell's centre is the mean energy of the middle 80% of its filled states, over all its element's atoms, and its marks are the means around their 10% and 90% points. Its count includes its share of the bonds, so a formally empty shell has one too.", "Energies are from the Fermi level, and states are counted down to −17 eV. A shell may have gaps between its marks, so its centre is a mean and needn't be a level. Weight in a distant band can pull a mark far out, and the centre too.", "Densities of states are of both spins, and are converged to about 5%, except beside narrow peaks and in dips. Those at the Fermi level are averaged over about 0.1 eV, so beside a steep edge they take in its tail.", "The rest of the states lies in shells that aren't named, such as most elements' outer s, or in no orbital, as between the atoms. Most metals' empty p shells aren't projected on, so their neighbours' counts and shares take in part of that weight.", "These states are calculated without spin–orbit coupling, which would split Br 4p and I 5p."], "caution": "The crystal's structure or ground state is in some doubt; see the notes after the results.", "values": {"filled_shells": {"I 5p": {"electrons_per_atom": 4.7, "centre_eV": -2.25, "lower_mark_eV": -4.9, "upper_mark_eV": -0.4}, "Br 4p": {"electrons_per_atom": 5.4, "centre_eV": -2.19, "lower_mark_eV": -4.3, "upper_mark_eV": -1.0}}, "states_at_the_fermi_level_per_eV_per_atom": 0.33, "mean_states_per_eV_per_atom_in_ranges_from_the_fermi_level": {"−1.5 to 0 eV": 0.8, "−0.3 to 0 eV": 0.46, "0 to 0.3 eV": 0.29, "0 to 1.5 eV": 0.063}, "shares_at_the_fermi_level_percent": {"I 5p": 65, "Br 4p": 34, "the rest": 1}, "states_at_the_fermi_level_per_eV_per_atom_of_its_element": {"I 5p": 0.79, "Br 4p": 0.21}}, "structure": {"cell": {"a": 11.598, "b": 7.748, "c": 17.209, "beta": 102.75}, "sites": [["Na", "8f", 0.0817, 0.253, 0.0032], ["I", "4e", 0, 0.0629, 0.25], ["I", "8f", 0.1676, 0.4367, 0.7538], ["Br", "8f", 0.0645, 0.0657, 0.4095], ["Br", "8f", 0.1222, 0.4251, 0.5937], ["Br", "8f", 0.2197, 0.4607, 0.9132]], "relaxed_in": "r²SCAN+rVV10", "starting_structure": "a calculated one from the Alexandria database"}, "ground_state": {"method": "r²SCAN+rVV10", "program": "our DFT code", "energy_above_hull_meV_per_atom": 48, "magnetic_order": "none"}, "notes_on_the_results": {"notes": ["Within 1.5 eV of the Fermi level the density of states, per eV and atom and averaged over about 0.1 eV, is highest (1.59) at the lower end of that range. Unaveraged, it is under 0.002, as in a gap or a very light band, from about +0.38 to +1.33 eV.", "The remaining notes are on the crystal's structure and ground state.", "The ground state's Fermi level lies about 0.4 eV below a gap of about 1.0 eV, with 2 holes between them for every 22 atoms.", "In our runs, under 1% of the halogen-rich crystals that began from a measured structure were metals without moments. So the real crystal may distort, split its valences or take moments, and have a gap, though HSE06 seldom opened one in such a metal's own structure."]}, "run_times": {"this_property": ["Our DFT code, r²SCAN+rVV10 single point with density of states (22 atoms, 108 k-points, 484-point k-mesh for the density of states): 2.7 min on 16 vCPUs (Intel Xeon)."]}}